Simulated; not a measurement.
{"formula": "Li6NICl2", "space_group": "C2/m", "property": "electric field gradients and quadrupole couplings", "method": {"name": "r²SCAN", "program": "dft", "known_error": "In our tests on 74 crystals, 83 quadrupole couplings of various elements lay typically 10% from the measured ones, and within 25% four times in five, though small ones can be far off."}, "notes": ["The gradients are for atoms at rest. Vzz is the tensor's principal value of largest size. A coupling is the size of eQVzz/h, for the isotope's tabulated quadrupole moment Q (Stone, IAEA, INDC(NDS)-0833, 2021). A site's number counts its element's sites in the structure's order.", "Spin–orbit coupling is left out, which can move the gradients at and beside I. In our tests it moved some heavy elements' by next to nothing, and Bi's in Bi₂Se₃ by over half.", "The remaining notes are on the crystal's structure and ground state.", "The gap in r²SCAN is typically 20 to 30% too narrow, by our tests."], "values": {"sites": {"Li1": {"Vzz_1e21_V_per_m2": -0.41, "asymmetry": 0.01, "isotope": "7Li", "quadrupole_coupling_size_MHz": 0.395, "highest_NQR_line_MHz": 0.198}, "Li2": {"Vzz_1e21_V_per_m2": -0.46, "asymmetry": 0.17, "isotope": "7Li", "quadrupole_coupling_size_MHz": 0.448, "highest_NQR_line_MHz": 0.225}, "N": {"Vzz_1e21_V_per_m2": 0.66, "asymmetry": 0.32, "isotope": "14N", "quadrupole_coupling_size_MHz": 0.327, "highest_NQR_line_MHz": 0.271}, "I": {"Vzz_1e21_V_per_m2": -16.4, "asymmetry": 0.27, "isotope": "127I", "quadrupole_coupling_size_MHz": 272, "highest_NQR_line_MHz": 80.5}, "Cl": {"Vzz_1e21_V_per_m2": 2.12, "asymmetry": 0.7, "Vzz_axis": "at 23° to its shortest bond (to Li)", "isotope": "35Cl", "quadrupole_coupling_size_MHz": 4.2, "highest_NQR_line_MHz": 2.26}}}, "structure": {"cell": {"a": 8.35, "b": 8.249, "c": 6.616, "beta": 125.64}, "sites": [["Li", "4i", 0.0996, 0, 0.8013], ["Li", "8j", 0.1744, 0.1686, 0.2178], ["N", "2a", 0, 0, 0], ["I", "2b", 0, 0.5, 0], ["Cl", "4h", 0, 0.222, 0.5]], "relaxed_in": "r²SCAN", "starting_structure": "a calculated one, made by putting other elements into a structure from the Materials Project or the Crystallography Open Database and relaxing it with the learned potential PET-OMat"}, "ground_state": {"method": "r²SCAN", "program": "dft", "energy_above_hull_meV_per_atom": 25, "magnetic_order": "none"}, "notes_on_the_results": {"notes": ["By Löwdin's projections, Cl's p orbital along the axis of Vzz holds 1.90 electrons, and the two across it 1.92 each on average. These counts move charge from anions to cations, so they compare only between sites with like neighbours, and to about 0.03 electron. In our tests an imbalance of under 0.2 electron followed the gradient poorly."]}, "run_times": {"this_property": ["r²SCAN single point with electric field gradients (10 atoms, 245 k-points): 11 s on 4 vCPUs (Intel Xeon).", "r²SCAN single point (10 atoms, 245 k-points): 14 s on 4 vCPUs (Intel Xeon).", "Together these used 1.7 vCPU-minutes."]}}